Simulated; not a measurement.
{"formula": "Pr5Ru2O12", "space_group": "C2/m", "property": "orbital make-up of the electronic states", "method": {"name": "r²SCAN, with Löwdin's projections of the states", "program": "our DFT code", "known_error": "In our tests on 61 crystals, our DFT code and VASP agreed within 0.05 eV on a centre and 1 point on a share nine times in ten, but another choice of orbitals often changes a share by 10 to 60% of itself, and typically moves a centre by 0.1 eV, or by 0.3 for an early metal's d and 0.7 for a metal's p."}, "notes": ["Our DFT code projects the states on free atoms' orbitals, made orthogonal by Löwdin's method, and our own script averages over energy, so counts and shares are approximate.", "A shell's centre is the mean energy of the middle 80% of its filled states, over all its element's atoms, and its marks are the means around their 10% and 90% points. Its count includes its share of the bonds, so a formally empty shell has one too.", "What a shell has below the lowest energy that is counted, as in the 2s bands of N, O and F, is left out, so its count can be short.", "Energies are from the valence-band top, and states are counted down to −12 eV. A shell may have gaps between its marks, so its centre is a mean and needn't be a level. Weight in a distant band can pull a mark far out, and the centre too.", "The shares of the highest filled and the lowest empty state are means over any states that are degenerate with them. Those within 0.3 eV can differ, since a flatter band nearby can outweigh that state.", "The rest of the states lies in shells that aren't named, such as most elements' outer s, or in no orbital, as between the atoms. Most metals' empty p shells aren't projected on, so their neighbours' counts and shares take in part of that weight.", "The d shell of Pr is wide enough to take in part of the neighbours' states, so its weight in the filled states can be too high.", "The remaining notes are on the crystal's structure and ground state.", "Pr is calculated as trivalent, with its 4f electrons held in the core, so their moment and levels are left out. Its PAW file is pslibrary's, regenerated with an added f projector that was set by agreement with VASP.", "Pr's filled 4f level can really lie above the anions' bands, and narrow the gap greatly.", "r²SCAN can choose the wrong magnetic order, or give one to a crystal that really has none."], "caution": "The crystal's structure or ground state is in some doubt; see the notes after the results.", "values": {"filled_shells": {"Pr 5d": {"electrons_per_atom": 1.2, "centre_eV": -2.89, "lower_mark_eV": -5.0, "upper_mark_eV": -1.5}, "Ru 4d": {"electrons_per_atom": 5.7, "centre_eV": -3.78, "lower_mark_eV": -6.1, "upper_mark_eV": -0.3}, "O 2p": {"electrons_per_atom": 4.9, "centre_eV": -2.72, "lower_mark_eV": -5.3, "upper_mark_eV": -1.2}}, "shares_within_0.3_eV_of_the_valence_band_top_percent": {"Ru 4d": 55, "O 2p": 40, "Pr 5d": 2, "the rest": 3}, "shares_within_0.3_eV_of_the_conduction_band_bottom_percent": {"Ru 4d": 66, "O 2p": 28, "Pr 5d": 4, "the rest": 2}, "shares_of_the_highest_filled_state_percent": {"Ru 4d": 59, "O 2p": 36, "Pr 5d": 2, "the rest": 3}, "shares_of_the_lowest_empty_state_percent": {"Ru 4d": 66, "O 2p": 29, "Pr 5d": 3, "the rest": 2}}, "structure": {"cell": {"a": 12.854, "b": 5.998, "c": 7.697, "beta": 107.4}, "sites": [["Pr", "2a", 0, 0, 0], ["Pr", "4i", 0.3068, 0, 0.1434], ["Pr", "4i", 0.3087, 0, 0.6664], ["Ru", "4h", 0, 0.2353, 0.5], ["O", "4i", 0.0009, 0, 0.6824], ["O", "4i", 0.5, 0, 0.3328], ["O", "8j", 0.1547, 0.2506, 0.0778], ["O", "8j", 0.1576, 0.2543, 0.5775]], "relaxed_in": "r²SCAN", "starting_structure": "a calculated one from the Materials Project"}, "ground_state": {"method": "r²SCAN", "program": "our DFT code", "energy_above_hull_meV_per_atom": 0, "magnetic_order_without_4f_moments": "antiferromagnetic"}, "notes_on_the_results": {"notes": ["The remaining notes are on the crystal's structure and ground state.", "Without a U, the gap in r²SCAN of a compound with moments on an open d shell can be several times too narrow.", "The ground state leaves out spin–orbit coupling, which is strong on Ru, and can change or remove the moments, and with them the order and any gap."]}, "run_times": {"this_property": ["Our DFT code, r²SCAN single point with density of states (38 atoms, 36 k-points, 336-point k-mesh for the density of states, spin-polarised): 3.6 min on 16 vCPUs (AMD EPYC)."]}}